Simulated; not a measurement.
{"formula": "SrFe(PO4)2", "space_group": "P-1", "property": "Bader charges", "method": {"name": "r²SCAN+U (U = 2.5 eV on Fe), with Bader's analysis of the density", "program": "our DFT code", "known_error": "In our tests on over 100 crystals, our DFT code's and VASP's mean charges of an element differed by 0.01 e in the median, and by about 0.3 e at most, in perchlorates, where our DFT code's match a calculation with all the electrons."}, "notes": ["Sites are numbered by element in the order of the structure's list, and are given only where an element's atoms differ by 0.05 e or more.", "A Bader charge is not an oxidation state: in a salt it's usually smaller, and in an alloy it also counts how the atoms share the space.", "Our own script averages the atoms' charges, and gives any maximum of the density on a bond between two like atoms of a non-metal or metalloid to those atoms.", "The remaining notes are on the crystal's structure and ground state.", "In our tests on oxides, the gap in r²SCAN with a U missed measured ones by 0.5 eV on average, and was about as often too wide as too narrow.", "r²SCAN+U can choose the wrong magnetic order, or give one to a crystal that really has none."], "structure": {"cell": {"a": 5.347, "b": 7.047, "c": 9.115, "alpha": 109.28, "beta": 99.78, "gamma": 97.86}, "sites": [["Sr", "2i", 0.2425, 0.1932, 0.4335], ["Fe", "2i", 0.1608, 0.8387, 0.0499], ["P", "2i", 0.1079, 0.5696, 0.2631], ["P", "2i", 0.3502, 0.0345, 0.8026], ["O", "2i", 0.0684, 0.4003, 0.1021], ["O", "2i", 0.1014, 0.4715, 0.6468], ["O", "2i", 0.1158, 0.9659, 0.8711], ["O", "2i", 0.1222, 0.7799, 0.2475], ["O", "2i", 0.2468, 0.0052, 0.6289], ["O", "2i", 0.3429, 0.559, 0.3811], ["O", "2i", 0.4395, 0.0963, 0.1876], ["O", "2i", 0.4974, 0.7506, 0.0832]], "relaxed_in": "r²SCAN+U (U = 2.5 eV on Fe)", "starting_structure": "a calculated one from the Alexandria database"}, "values": {"mean_charges_e": {"Sr": 1.72, "Fe": 1.99, "P": 3.87, "O": -1.43}, "charges_of_unlike_sites_e": {"O1": -1.44, "O2": -1.2, "O3": -1.51, "O4": -1.51, "O5": -1.57, "O6": -1.29, "O7": -1.49, "O8": -1.43}, "mean_basin_volumes_Å3": {"Sr": 17.1, "Fe": 7.9, "P": 2.8, "O": 15.6}}, "ground_state": {"method": "r²SCAN+U", "program": "our DFT code", "energy_above_hull_meV_per_atom": 136, "magnetic_order": "antiferromagnetic"}, "run_times": {"this_property": ["Our DFT code, r²SCAN+U single point with Bader charges (48 atoms, 90 k-points, spin-polarised): 2.7 min on 16 vCPUs (AMD EPYC)."]}}